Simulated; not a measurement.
{"material": "amorphous SiO₂/largely crystalline HfO₂ with an oxide layer of 75% Ti and 25% Pr", "family": "dipole layers between amorphous silica and largely crystalline hafnia", "design": {"dopant": "Ti", "codopant": "Pr", "share": 25}, "added_cations_1e14_per_cm2": {"Pr": 1.81, "Ti": 5.44}, "method": "Learned potentials made this structure. NEP89 quenched the two films, and PET-MAD relaxed them, and then, with every mass set to 25 u, melted the middle of the stack at 5000 K, held it at 3200 K for 4.5 ps, cooled it to 1400 K in 9 ps and then to 100 K, and relaxed it. r²SCAN in our DFT code at 500 eV (PAW, Γ point, dipole correction) then relaxed it for up to 12 steps, towards 0.12 eV/Å. Atoms tagged 0 stayed where the potentials put them, and those tagged 2 moved as one body. The undoped stacks' and crystalline oxides' values were calculated beforehand in our DFT code, with the same PAW files. A threshold shift is the vacuum step of a blank, which is the same stack with a layer of HfO₂, less this stack's. The learned potential is poor for open 4f shells, so it melted La in place of Pr, and only the DFT relaxation tells the two apart. There Pr is trivalent, with its 4f electrons held in the core, so their levels are left out of the gap.", "check_against_measurements": "This method missed its check: for six elements, differences between mean shifts were 0.32 V off, where 0.25 was allowed and predicting no change gives 0.44. That supports a large change's direction, and not its size. The other quantities are unchecked. No measured shift was compared for Pr. Measured with Ti alone, in other stacks: about +0.25 V for 1 nm of its oxide (Maeng et al., Applied Physics Letters 96, 082905, 2010).", "limits": "There is no silicon channel, gate metal or fixed charge, and the layer was put at the interface by hand. The potentials have no explicit long-range electrostatics. PET-MAD's energies favour large dipoles more than r²SCAN's do, so it probably exaggerates differences between layers. The slab's free faces can set its gap. The melt's height is fixed by an assumed volume for each oxide, which the added thickness mostly repeats.", "note": "This is one small glass. Its step scatters from glass to glass by 0.6 to 1.2 V, depending on the layer, so only the mean of many is a prediction. A state's shares are as our DFT code divides it among the atoms, and another division would give other shares.", "caution": "Some of these results are doubtful; see the notes after them.", "zero_of_the_shifts": "The blank only adds HfO₂ to HfO₂, which should shift nothing, yet its vacuum step lies 0.26 ± 0.05 V from that of the stack with no layer, for an unknown cause. So the zero of these shifts is unsure by about that much, and those from the blank were mostly more negative than the measured ones. This layer's mean shift is negative from the blank and positive from the stack with no layer, so the calculation doesn't show which way it moves a threshold.", "threshold_shift_of_all_cells_V": {"mean": -0.144, "standard_error": 0.068, "cells": 127, "mean_from_the_stack_with_no_layer": 0.122}, "r2SCAN": {"vacuum_step_hafnia_less_silica_eV": -0.827, "slab_gap_eV": 3.009, "highest_filled_state_shares": {"O": 0.94, "Si": 0.03, "Hf": 0.01, "Ti": 0.01, "Pr": 0.0}, "lowest_empty_state_shares": {"O": 0.21, "Si": 0.02, "Hf": 0.02, "Ti": 0.74, "Pr": 0.0}, "threshold_shift_V": -1.028, "largest_force_left_eV_per_angstrom": 0.066, "dopants": {"Pr": {"effective_coordination_number": 5.53, "oxygen_bond_angstrom": 2.419, "share_of_its_oxygens_on_Si": 0.55, "share_of_its_oxygens_on_Hf": 0.36}, "Ti": {"effective_coordination_number": 4.36, "oxygen_bond_angstrom": 1.89, "share_of_its_oxygens_on_Si": 0.3, "share_of_its_oxygens_on_Hf": 0.61}}, "Si_O_Si_bridges": 42, "oxygens_on_one_Si": 13, "O_O_bonds": 0}, "structure_from_the_learned_potentials": {"cell_angstrom": [10.5, 10.5, 29.0], "elements": "O O O O O O O O O O Si O O Si O Si O Si Si Si O O Si O Si Si O O O O O O O O O Si Si Si Si O O O O Si Si Si Si O O O O O O Si O Si Si Si O Si Si O O O Si O O O O O O O Hf O O Hf O O O Hf Hf O Hf O Hf Hf Hf Hf O Hf O O Hf O O O Hf Hf Hf O O O O O O O O O O O O Hf Hf O Hf Hf O O O Hf O O Hf O O O O O Hf O O O O O O Hf O O Hf O O O O Hf Ti Pr Ti O O Pr O O Ti O O Ti O O O Ti O O O O O Ti O", "tags": "00000010100110011001011100111000000101111111001101010010101110101011111111121122221111221121212211222221111222121122121111112121212212212211222211111111111111111111111", "positions_angstrom": [[5.554, 1.892, 6.152], [6.562, 4.452, 5.644], [10.26, 9.547, 7.59], [0.335, 1.472, 8.708], [4.855, 10.169, 7.517], [3.696, 0.195, 5.176], [8.171, 4.407, 12.238], [0.95, 10.071, 5.263], [4.322, 7.834, 13.562], [6.982, 8.707, 7.618], [5.445, 3.518, 6.446], [6.914, 6.96, 13.076], [4.621, 1.064, 11.539], [2.313, 3.588, 6.08], [0.058, 5.784, 7.855], [4.865, 6.626, 9.813], [1.972, 5.791, 11.975], [0.138, 5.9, 6.241], [1.889, 1.726, 8.312], [5.577, 7.859, 12.622], [4.656, 7.613, 8.422], [1.423, 4.454, 9.811], [2.942, 0.916, 16.442], [7.514, 3.54, 9.75], [2.177, 0.62, 5.636], [10.296, 10.442, 8.918], [6.749, 1.879, 15.118], [2.037, 0.621, 11.858], [9.386, 2.374, 11.117], [8.821, 9.131, 5.559], [3.919, 3.954, 5.988], [5.776, 3.847, 8.036], [0.394, 7.495, 5.891], [2.238, 0.575, 7.245], [6.264, 9.827, 5.376], [5.902, 10.495, 11.25], [7.304, 8.705, 6.004], [3.116, 1.612, 11.104], [0.288, 5.552, 9.413], [1.836, 6.208, 14.511], [8.859, 0.147, 9.625], [6.272, 5.843, 9.791], [4.994, 7.515, 11.126], [2.591, 4.729, 10.899], [7.601, 5.665, 6.086], [6.919, 4.729, 8.84], [8.816, 0.857, 11.097], [6.035, 9.436, 12.446], [7.612, 5.646, 7.709], [3.74, 5.481, 10.032], [9.173, 5.46, 5.64], [9.883, 0.008, 12.013], [2.057, 3.175, 7.628], [10.387, 9.056, 6.047], [0.829, 9.755, 9.97], [5.102, 0.3, 6.032], [7.904, 3.05, 15.311], [5.566, 8.991, 8.382], [9.474, 4.948, 10.082], [0.869, 9.983, 11.573], [8.67, 3.794, 10.848], [7.103, 7.134, 5.549], [1.242, 8.506, 12.245], [1.957, 2.213, 5.214], [0.784, 6.934, 11.818], [1.336, 4.87, 5.73], [5.798, 9.746, 9.821], [9.904, 6.565, 12.58], [3.037, 3.226, 11.522], [0.57, 6.955, 10.188], [2.927, 1.547, 9.525], [7.239, 0.91, 11.458], [4.802, 2.931, 18.197], [9.931, 7.749, 18.444], [10.377, 10.087, 17.652], [1.292, 7.312, 22.292], [3.021, 1.698, 18.214], [3.071, 4.151, 19.036], [8.292, 5.946, 23.767], [10.043, 4.647, 23.396], [4.795, 2.063, 22.294], [4.795, 5.943, 23.764], [9.798, 6.121, 19.714], [8.281, 1.834, 20.145], [1.364, 3.107, 18.181], [7.525, 5.871, 16.457], [6.541, 9.895, 23.394], [6.545, 4.65, 23.394], [9.96, 2.077, 18.13], [6.561, 0.265, 19.642], [6.541, 8.423, 22.002], [8.351, 4.659, 20.366], [1.292, 2.061, 22.296], [0.02, 4.402, 18.918], [1.291, 8.752, 23.817], [8.29, 0.694, 23.771], [4.848, 8.289, 17.486], [10.11, 0.616, 19.581], [10.04, 9.897, 23.395], [3.043, 3.172, 22.01], [10.043, 3.173, 22.008], [8.289, 8.752, 23.814], [4.796, 3.503, 23.821], [2.785, 9.872, 17.115], [4.037, 7.039, 16.037], [1.675, 4.77, 16.669], [6.471, 1.514, 18.065], [4.789, 0.694, 23.766], [10.043, 8.422, 22.004], [3.042, 8.424, 22.004], [1.274, 1.944, 20.087], [8.292, 7.311, 22.289], [3.07, 6.015, 19.703], [1.007, 7.726, 16.327], [4.792, 7.311, 22.29], [3.044, 4.647, 23.396], [1.379, 9.852, 19.754], [1.293, 5.942, 23.765], [4.862, 6.735, 20.189], [6.716, 5.884, 19.686], [8.388, 5.604, 18.17], [1.469, 1.789, 16.462], [1.261, 8.523, 18.182], [1.264, 6.9, 20.087], [8.293, 3.504, 23.821], [8.136, 7.235, 20.238], [10.04, 5.894, 21.809], [6.285, 4.006, 19.033], [8.293, 2.06, 22.296], [4.804, 1.753, 20.145], [1.292, 3.501, 23.824], [3.035, 0.645, 21.81], [6.067, 6.678, 17.775], [3.042, 5.896, 21.81], [10.038, 0.645, 21.811], [3.131, 0.423, 19.767], [4.792, 8.751, 23.818], [6.54, 0.645, 21.81], [8.446, 3.42, 18.812], [4.685, 9.723, 19.356], [1.289, 0.692, 23.768], [6.544, 5.895, 21.807], [6.545, 3.174, 22.007], [3.041, 9.898, 23.395], [0.627, 6.061, 15.714], [4.626, 2.336, 14.132], [3.428, 5.303, 15.691], [7.326, 4.489, 14.635], [4.525, 1.613, 16.464], [2.617, 8.721, 14.674], [7.868, 3.655, 16.828], [4.544, 4.324, 16.788], [6.448, 0.379, 16.451], [3.083, 0.642, 14.794], [3.082, 7.542, 18.385], [10.193, 0.859, 15.968], [9.328, 2.35, 15.037], [5.313, 9.583, 15.92], [8.121, 7.762, 16.446], [8.602, 9.042, 17.621], [6.674, 9.439, 17.952], [3.854, 4.364, 14.242], [8.299, 0.024, 16.33], [0.392, 10.29, 14.899], [8.463, 9.912, 19.479], [8.35, 5.821, 13.366], [9.308, 5.86, 15.11]]}, "structure_after_r2SCAN": {"cell_angstrom": [10.5, 10.5, 29.0], "elements": "O O O O O O O O O O Si O O Si O Si O Si Si Si O O Si O Si Si O O O O O O O O O Si Si Si Si O O O O Si Si Si Si O O O O O O Si O Si Si Si O Si Si O O O Si O O O O O O O Hf O O Hf O O O Hf Hf O Hf O Hf Hf Hf Hf O Hf O O Hf O O O Hf Hf Hf O O O O O O O O O O O O Hf Hf O Hf Hf O O O Hf O O Hf O O O O O Hf O O O O O O Hf O O Hf O O O O Hf Ti Pr Ti O O Pr O O Ti O O Ti O O O Ti O O O O O Ti O", "tags": "00000010100110011001011100111000000101111111001101010010101110101011111111121122221111221121212211222221111222121122121111112121212212212211222211111111111111111111111", "positions_angstrom": [[5.554, 1.892, 6.152], [6.562, 4.452, 5.644], [10.26, 9.547, 7.59], [0.335, 1.472, 8.708], [4.855, 10.169, 7.517], [3.696, 0.195, 5.176], [8.139, 4.505, 12.274], [0.95, 10.071, 5.263], [4.187, 8.01, 13.577], [6.982, 8.707, 7.618], [5.445, 3.518, 6.446], [6.8, 7.09, 13.094], [4.612, 1.119, 11.526], [2.313, 3.588, 6.08], [0.058, 5.784, 7.855], [4.846, 6.637, 9.832], [1.914, 5.783, 12.023], [0.138, 5.9, 6.241], [1.889, 1.726, 8.312], [5.443, 7.964, 12.643], [4.656, 7.613, 8.422], [1.412, 4.471, 9.823], [2.705, 1.32, 16.466], [7.499, 3.569, 9.788], [2.177, 0.62, 5.636], [10.296, 10.442, 8.918], [6.503, 2.261, 15.153], [2.032, 0.629, 11.851], [9.36, 2.424, 11.155], [8.821, 9.131, 5.559], [3.919, 3.954, 5.988], [5.776, 3.847, 8.036], [0.394, 7.495, 5.891], [2.238, 0.575, 7.245], [6.264, 9.827, 5.376], [5.885, 10.546, 11.233], [7.304, 8.705, 6.004], [3.103, 1.634, 11.112], [0.276, 5.576, 9.431], [1.632, 6.639, 14.492], [8.86, 0.181, 9.614], [6.25, 5.852, 9.778], [4.933, 7.536, 11.142], [2.557, 4.754, 10.932], [7.601, 5.665, 6.086], [6.919, 4.729, 8.84], [8.809, 0.899, 11.086], [5.97, 9.504, 12.435], [7.612, 5.646, 7.709], [3.722, 5.492, 10.077], [9.173, 5.46, 5.64], [9.878, 0.038, 11.987], [2.057, 3.175, 7.628], [10.387, 9.056, 6.047], [0.831, 9.752, 9.961], [5.102, 0.3, 6.032], [7.67, 3.412, 15.379], [5.566, 8.991, 8.382], [9.458, 4.973, 10.093], [0.856, 9.999, 11.559], [8.644, 3.852, 10.903], [7.103, 7.134, 5.549], [1.219, 8.55, 12.27], [1.957, 2.213, 5.214], [0.758, 6.963, 11.872], [1.336, 4.87, 5.73], [5.788, 9.766, 9.815], [9.848, 6.651, 12.598], [3.01, 3.243, 11.571], [0.566, 6.966, 10.226], [2.916, 1.577, 9.534], [7.232, 0.937, 11.432], [4.572, 3.389, 18.239], [9.711, 8.2, 18.504], [10.147, 10.524, 17.709], [1.054, 7.792, 22.35], [2.796, 2.125, 18.248], [2.855, 4.595, 19.074], [8.054, 6.426, 23.826], [9.805, 5.127, 23.455], [4.557, 2.543, 22.353], [4.557, 6.424, 23.822], [9.575, 6.57, 19.764], [8.042, 2.302, 20.199], [1.142, 3.548, 18.219], [7.322, 6.298, 16.489], [6.303, 10.376, 23.452], [6.307, 5.13, 23.453], [9.742, 2.524, 18.192], [6.325, 0.712, 19.713], [6.303, 8.903, 22.06], [8.136, 5.118, 20.408], [1.054, 2.541, 22.354], [-0.177, 4.879, 18.929], [1.053, 9.232, 23.875], [8.052, 1.174, 23.829], [4.623, 8.702, 17.583], [9.887, 1.073, 19.642], [9.802, 10.378, 23.453], [2.805, 3.653, 22.068], [9.805, 3.653, 22.067], [8.051, 9.233, 23.872], [4.558, 3.983, 23.879], [2.557, 10.281, 17.138], [3.777, 7.482, 16.118], [1.5, 5.182, 16.668], [6.199, 1.92, 18.108], [4.551, 1.174, 23.825], [9.805, 8.903, 22.063], [2.804, 8.904, 22.063], [1.052, 2.42, 20.141], [8.054, 7.791, 22.348], [2.834, 6.459, 19.768], [0.828, 8.112, 16.384], [4.554, 7.792, 22.348], [2.806, 5.127, 23.455], [1.155, 10.321, 19.794], [1.055, 6.422, 23.823], [4.628, 7.19, 20.233], [6.484, 6.325, 19.737], [8.169, 6.031, 18.2], [1.239, 2.188, 16.503], [1.041, 8.971, 18.226], [1.035, 7.354, 20.155], [8.055, 3.984, 23.879], [7.897, 7.685, 20.282], [9.802, 6.374, 21.867], [6.063, 4.439, 19.096], [8.055, 2.541, 22.354], [4.564, 2.226, 20.202], [1.054, 3.981, 23.882], [2.797, 1.125, 21.868], [5.851, 7.098, 17.811], [2.804, 6.376, 21.868], [9.8, 1.125, 21.869], [2.901, 0.9, 19.835], [4.554, 9.232, 23.876], [6.302, 1.126, 21.868], [8.228, 3.873, 18.855], [4.444, 10.183, 19.438], [1.051, 1.173, 23.827], [6.306, 6.375, 21.865], [6.307, 3.654, 22.065], [2.803, 10.379, 23.453], [0.44, 6.472, 15.723], [4.381, 2.629, 14.141], [3.237, 5.7, 15.718], [7.162, 4.824, 14.643], [4.254, 2.076, 16.468], [2.497, 9.042, 14.746], [7.59, 4.048, 16.881], [4.366, 4.81, 16.853], [6.22, 0.791, 16.517], [2.858, 0.996, 14.821], [2.851, 7.983, 18.463], [9.981, 1.24, 16.026], [9.1, 2.732, 15.123], [5.084, 9.988, 16.004], [7.916, 8.186, 16.507], [8.37, 9.467, 17.702], [6.443, 9.838, 18.053], [3.63, 4.696, 14.307], [8.057, 0.44, 16.424], [0.159, 10.654, 14.964], [8.24, 10.386, 19.543], [8.245, 5.981, 13.379], [9.115, 6.227, 15.167]]}, "notes_on_the_results": {"known_limit": "Where our DFT code holds a lanthanide's 4f shell in the core, it uses pslibrary's PAW files with an added f projector. That projector was set by agreement with VASP, so a repeat in VASP isn't wholly independent. "}, "run_times": ["melt and quench of 2 cells with the learned potential PET-MAD, 64 runs (167 atoms): 2,218 to 6,392 s each on 4 vCPUs (AMD EPYC, Intel Xeon).", "r²SCAN relaxation in our DFT code, 128 runs (167 atoms): 130 to 1,013 s each on 16 vCPUs (AMD EPYC, Intel Xeon).", "HSE06 single point in our DFT code, 4 runs (167 atoms): 500 to 757 s each on 16 vCPUs (AMD EPYC)."]}